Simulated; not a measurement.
{"formula": "Mg5Sn6", "space_group": "C2/m", "property": "orbital make-up of the electronic states", "method": {"name": "r²SCAN, with Löwdin's projections of the states", "program": "our DFT code", "known_error": "In our tests on 61 crystals, our DFT code and VASP agreed within 0.05 eV on a centre and 1 point on a share nine times in ten, but another choice of orbitals often changes a share by 10 to 60% of itself, and typically moves a centre by 0.1 eV, or by 0.3 for an early metal's d and 0.7 for a metal's p."}, "notes": ["Our DFT code projects the states on free atoms' orbitals, made orthogonal by Löwdin's method, and our own script averages over energy, so counts and shares are approximate.", "A shell's centre is the mean energy of the middle 80% of its filled states, over all its element's atoms, and its marks are the means around their 10% and 90% points. Its count includes its share of the bonds, so a formally empty shell has one too.", "Energies are from the Fermi level, and states are counted down to −17 eV. A shell may have gaps between its marks, so its centre is a mean and needn't be a level. Weight in a distant band can pull a mark far out, and the centre too.", "Densities of states are of both spins, and are converged to about 5%, except beside narrow peaks and in dips. Those at the Fermi level are averaged over about 0.1 eV, so beside a steep edge they take in its tail.", "The rest of the states lies in shells that aren't named, such as most elements' outer s, or in no orbital, as between the atoms. Most metals' empty p shells aren't projected on, so their neighbours' counts and shares take in part of that weight.", "These states are calculated without spin–orbit coupling, which would split Sn 5p.", "The remaining notes are on the crystal's structure and ground state.", "r²SCAN puts grey tin, the reference for Sn, about 0.1 eV per atom too far below white tin, the metal (against the real difference in Mehl et al., arXiv:2010.07168). So a metal's formation energy can be about 0.1 eV too high for each Sn atom, as our fit to measured intermetallics also finds, with a wide scatter. That changes its energy above the hull only where elemental Sn is a competing phase."], "caution": "The crystal's structure or ground state is in some doubt; see the notes after the results.", "values": {"filled_shells": {"Sn 5s": {"electrons_per_atom": 1.7, "centre_eV": -6.95, "lower_mark_eV": -9.6, "upper_mark_eV": -2.4}, "Sn 5p": {"electrons_per_atom": 3.2, "centre_eV": -2.6, "lower_mark_eV": -6.7, "upper_mark_eV": -0.5}}, "states_at_the_fermi_level_per_eV_per_atom": 0.37, "mean_states_per_eV_per_atom_in_ranges_from_the_fermi_level": {"−1.5 to 0 eV": 0.44, "−0.3 to 0 eV": 0.41, "0 to 0.3 eV": 0.32, "0 to 1.5 eV": 0.32}, "shares_at_the_fermi_level_percent": {"Sn 5p": 77, "Sn 5s": 10, "the rest": 13}, "states_at_the_fermi_level_per_eV_per_atom_of_its_element": {"Sn 5s": 0.066, "Sn 5p": 0.52}}, "structure": {"cell": {"a": 9.352, "b": 10.171, "c": 5.923, "beta": 102.13}, "sites": [["Mg", "2a", 0, 0, 0], ["Mg", "4g", 0, 0.3314, 0], ["Mg", "4h", 0, 0.1696, 0.5], ["Sn", "4i", 0.2567, 0, 0.7373], ["Sn", "8j", 0.2461, 0.3396, 0.7418]], "relaxed_in": "r²SCAN", "starting_structure": "a calculated one from the Alexandria database"}, "ground_state": {"method": "r²SCAN", "program": "our DFT code", "energy_above_hull_meV_per_atom": 136, "magnetic_order": "none"}, "notes_on_the_results": {"notes": ["Within 1.5 eV of the Fermi level the density of states, per eV and atom and averaged over about 0.1 eV, is highest (0.49) at the lower end of that range. Within 1.5 eV of the Fermi level it is lowest (0.27) at +0.45 eV.", "The remaining notes are on the crystal's structure and ground state.", "The crystal's relaxation moved far from the starting structure."]}, "run_times": {"this_property": ["Our DFT code, r²SCAN single point with density of states (11 atoms, 6×6×6 k-mesh, 1,200-point k-mesh for the density of states): 73 s on 16 vCPUs (Intel Xeon)."]}}